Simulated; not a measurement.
{"formula": "VCoGa2", "space_group": "P4/mmm", "property": "orbital make-up of the electronic states", "method": {"name": "r²SCAN, with Löwdin's projections of the states", "program": "our DFT code", "known_error": "In our tests on 61 crystals, our DFT code and VASP agreed within 0.05 eV on a centre and 1 point on a share nine times in ten, but another choice of orbitals often changes a share by 10 to 60% of itself, and typically moves a centre by 0.1 eV, or by 0.3 for an early metal's d and 0.7 for a metal's p."}, "notes": ["Our DFT code projects the states on free atoms' orbitals, made orthogonal by Löwdin's method, and our own script averages over energy, so counts and shares are approximate.", "A shell's centre is the mean energy of the middle 80% of its filled states, over all its element's atoms, and its marks are the means around their 10% and 90% points. Its count includes its share of the bonds, so a formally empty shell has one too.", "Energies are from the Fermi level, and states are counted down to −12 eV, or −17 for V 3d, Ga 4s and Ga 4p. A shell may have gaps between its marks, so its centre is a mean and needn't be a level. Weight in a distant band can pull a mark far out, and the centre too.", "Densities of states are of both spins, and are converged to about 5%, except beside narrow peaks and in dips. Those at the Fermi level are averaged over about 0.1 eV, so beside a steep edge they take in its tail.", "The rest of the states lies in shells that aren't named, such as most elements' outer s, or in no orbital, as between the atoms. Most metals' empty p shells aren't projected on, so their neighbours' counts and shares take in part of that weight.", "The remaining notes are on the crystal's structure and ground state.", "r²SCAN puts the magnetic metals Cr, Fe and Co too low in energy beside many of their compounds, so one that has been made can seem unstable, most of all where that element is among its competing phases.", "r²SCAN can give a metal moments that are too large, or that the real one lacks, and can choose the wrong order."], "caution": "The crystal's structure or ground state is in some doubt; see the notes after the results.", "structure": {"cell": {"a": 2.784, "c": 6.588}, "sites": [["V", "1a", 0, 0, 0], ["Co", "1b", 0, 0, 0.5], ["Ga", "2h", 0.5, 0.5, 0.2766]], "relaxed_in": "r²SCAN", "starting_structure": "a calculated one from the Alexandria database"}, "values": {"filled_shells": {"V 3d": {"electrons_per_atom": 4.0, "centre_eV": -1.78, "lower_mark_eV": -4.5, "upper_mark_eV": -0.4}, "Co 3d": {"electrons_per_atom": 8.0, "centre_eV": -1.88, "lower_mark_eV": -4.0, "upper_mark_eV": -0.7}, "Ga 4s": {"electrons_per_atom": 1.0, "centre_eV": -7.68, "lower_mark_eV": -10.6, "upper_mark_eV": -4.1}, "Ga 4p": {"electrons_per_atom": 2.4, "centre_eV": -4.31, "lower_mark_eV": -8.9, "upper_mark_eV": -1.5}}, "states_at_the_fermi_level_per_eV_per_atom": 0.41, "mean_states_per_eV_per_atom_in_ranges_from_the_fermi_level": {"−1.5 to 0 eV": 1.02, "−0.3 to 0 eV": 0.42, "0 to 0.3 eV": 0.43, "0 to 1.5 eV": 0.82}, "shares_at_the_fermi_level_percent": {"V 3d": 51, "Co 3d": 32, "Ga 4p": 12, "Ga 4s": 1, "the rest": 5}, "states_at_the_fermi_level_per_eV_per_atom_of_its_element": {"V 3d": 0.84, "Co 3d": 0.54, "Ga 4s": 0.005, "Ga 4p": 0.097}}, "ground_state": {"method": "r²SCAN", "program": "our DFT code", "energy_above_hull_meV_per_atom": 113, "magnetic_order": "antiferromagnetic"}, "notes_on_the_results": {"notes": ["Within 1.5 eV of the Fermi level the density of states, per eV and atom and averaged over about 0.1 eV, is highest (1.70) at −1.45 eV. It stays above half of that from −1.93 to −0.58 eV, which reaches beyond those 1.5 eV. Within 1.5 eV of the Fermi level it is lowest (0.39) at +0.10 eV.", "The remaining notes are on the crystal's structure and ground state.", "In its magnetic order, a distortion strains the crystal by up to 0.7%, which is averaged out in the structure that is given."]}, "run_times": {"this_property": ["Our DFT code, r²SCAN single point with density of states (8 atoms, 546 k-points, 2,760-point k-mesh for the density of states, spin-polarised): 60 s on 16 vCPUs (AMD EPYC)."]}}